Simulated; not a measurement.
{"formula": "Al3O4F", "space_group": "Cc", "property": "effective masses", "method": {"name": "r²SCAN without spin–orbit coupling or phonons, as the bare bands' conductivity masses, averaged over each edge's carriers at 300 K", "program": "The DFT code and BoltzTraP2 26.3.1", "known_error": "We have no test on bands as narrow as its holes', whose masses depend strongly on the functional, and whose real carriers often hop as small polarons, while in our tests the electrons' masses of 12 semiconductors were 8% off HSE06's."}, "notes": ["A carrier's mass is the harmonic mean over directions.", "The distance to the next band is the least at one k-point, among the states within 0.1 eV of the edge.", "The remaining notes are on the crystal's structure and ground state.", "The gap in r²SCAN is typically 20 to 30% too narrow, by our tests."], "structure": {"cell": {"a": 9.597, "b": 4.775, "c": 6.665, "beta": 110.49}, "sites": [["Al", "4a", 0, 0.006, 0], ["Al", "4a", 0.1029, 0.489, 0.2036], ["Al", "4a", 0.3559, 0.0183, 0.2694], ["O", "4a", 0.0619, 0.3396, 0.4364], ["O", "4a", 0.1775, 0.1646, 0.1465], ["O", "4a", 0.3996, 0.1667, 0.5461], ["O", "4a", 0.4828, 0.3096, 0.2388], ["F", "4a", 0.287, 0.3383, 0.8327]], "relaxed_in": "r²SCAN", "starting_structure": "a calculated one from the Alexandria database"}, "values": {"electron_mass_mₑ": 0.42, "electron_masses_by_direction_mₑ": {"at 10° from c": 0.45, "across that direction": 0.41}, "electron_density_of_states_mass_mₑ": 0.42, "effective_density_of_conduction_states_at_300_K_per_cm3": 6.8e+18, "conduction_bottom_at": "Γ", "distance_to_the_next_conduction_band_eV": 2.67, "hole_mass_mₑ": 3.6, "hole_masses_by_direction_mₑ": {"at 2° from [101]": 2.0, "at 20° from [10−1]": 4.6, "along b": 8.3}, "hole_density_of_states_mass_mₑ": 3.6, "effective_density_of_valence_states_at_300_K_per_cm3": 1.7e+20, "valence_top_at": "Γ", "distance_to_the_next_valence_band_eV": 0.04}, "ground_state": {"method": "r²SCAN", "program": "dft", "energy_above_hull_meV_per_atom": 74, "magnetic_order": "none"}, "run_times": {"this_property": ["r²SCAN single point with band energies, 5 runs (16 atoms, 72 k-points): from 9 s (bands at 112 k-points) to 13 s (bands at 246 k-points) on 16 vCPUs (AMD EPYC), summing to 52 s.", "BoltzTraP2, band interpolation and Boltzmann transport (16 atoms, 4 bands, 453 irreducible k-points): 8 s on 4 vCPUs (Intel Xeon).", "Together these used 14 vCPU-minutes."]}}